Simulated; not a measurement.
{"formula": "LiTl3Pu2S6", "space_group": "C2/m", "property": "refractive index and optical absorption", "method": {"name": "r²SCAN+rVV10 by independent particles, moved to HSE06's gap, without excitons, local fields, phonons or spin–orbit coupling", "program": "dft", "known_error": "We have no test on magnets, and in our tests on 54 other crystals with direct gaps over 1.2 eV, it missed the refractive index measured below the gap by 3% on average."}, "notes": ["Spin–orbit coupling, which is left out, splits a partly filled f shell, and may change the gap and this spectrum markedly.", "The onsets share the error of HSE06's gap. We have no test on such magnets, and in our tests on four magnetic dioxides of actinides HSE06 missed the measured gap by 0.3 eV on average.", "The remaining notes are on the crystal's structure and ground state.", "A partly filled 5f shell has several states in r²SCAN, and a calculation can end in one that is up to 0.1 eV per atom above the lowest, with another gap and another ranking of the magnetic orders.", "r²SCAN puts the filled 5f levels of plutonium too high and the empty ones too low, so the real gap may be much wider than r²SCAN's.", "r²SCAN+rVV10 can choose the wrong magnetic order, or give one to a crystal that really has none."], "caution": "Some of these results are doubtful; see the notes after them.", "structure": {"cell": {"a": 6.814, "b": 12.056, "c": 7.707, "beta": 107.36}, "sites": [["Li", "2a", 0, 0, 0], ["Tl", "2d", 0, 0.5, 0.5], ["Tl", "4h", 0, 0.1599, 0.5], ["Pu", "4g", 0, 0.3338, 0], ["S", "4i", 0.2764, 0, 0.808], ["S", "8j", 0.241, 0.1746, 0.203]], "relaxed_in": "r²SCAN+rVV10", "starting_structure": "a calculated one from the Alexandria database"}, "values": {"refractive_index_at_long_wavelengths": 2.85, "electronic_permittivity": 8.1, "refractive_index_at_589_nm": 3.29, "refractive_index_at_589_nm_by_polarisation": {"at 12° from c": 3.09, "along b": 3.33, "at 29° from a": 3.45}, "birefringence_at_long_wavelengths": 0.147, "birefringence_at_589_nm": 0.357, "abbe_number": null, "onset_of_direct_absorption_at_1_per_μm_eV": 1.55, "onset_above_band_gap_eV": 0.34, "onset_of_direct_absorption_at_10_per_μm_eV": 1.79, "direct_absorption_at_589_nm_per_μm": 8.8, "efficiency_of_an_ideal_solar_cell_0.5_μm_thick_by_direct_absorption_percent": 26.1}, "ground_state": {"method": "r²SCAN+rVV10", "program": "dft", "energy_above_hull_meV_per_atom": 18, "magnetic_order": "antiferromagnetic"}, "notes_on_the_results": {"notes": ["Every transition is moved up by 0.81 eV, which makes the least direct gap 1.31 eV, as in HSE06. The band gap in HSE06 is 1.22 eV, and without phonons nothing is absorbed between the two.", "The transition across r²SCAN+rVV10's least direct gap is forbidden or nearly so: its Kane energy 2|p|²/m is under 0.01 eV. The first transition at that point whose mean Kane energy is 1 eV or more lies 2.68 eV higher.", "Some polarisation reaches 1 per μm at 1.32 eV, and at 1.66 eV all of them do, a spread of 0.34 eV. The first polarisation lies along b and the last at 28° from c, 90° apart. In between, the strongest absorption falls back to 2.0 per μm, at 1.48 eV.", "Up to 8 eV, the mean ε₂, smoothed by 0.1 eV, has peaks of 3.4 at 1.8 eV, 4.3 at 2.3 eV and 10 at 6.2 eV.", "Light of 589 nm lies above the direct gap, so the index there is the real part of a complex one, which we haven't tested and which can change fast with the wavelength. The mean index rises by 0.0247 from 656 to 486 nm, for an Abbe number of 93.1, which doesn't count, since the crystal absorbs at or near those wavelengths.", "Sunlight (AM1.5G) offers 39.2 mA/cm² above the band gap of 1.22 eV, of which a film 500 nm thick on a mirror, with no reflection at its front, absorbs 31.0 by direct transitions. With only the radiative loss of a perfect absorber with that gap, a film's efficiency would be 26.1%. That is as uncertain as the absorption near the edge.", "The shift exceeds the gap that it corrects, so the strength of the absorption near the edge is uncertain. Where that absorption is strong, the index is uncertain too, even at long wavelengths. In a magnet one shift for all transitions is crude, and those within an ion's own shell, which colour many such crystals, are missing. With Tl and Pu, spin–orbit coupling could lower the edge by anything from almost nothing to about 1.2 eV, and no value from this spectrum is corrected for that. If p, d or f levels of Tl and Pu form a band edge, spin–orbit coupling mixes them, which can brighten a weak or forbidden transition, though not one that parity forbids, and can shrink the spread between polarisations. r²SCAN+rVV10 misplaces the f levels of Pu, so the transitions from or to them are unreliable.", "The remaining notes are on the crystal's structure and ground state.", "The ground state's moments on plutonium are the spins alone, without the orbital moments that spin–orbit coupling brings. The real moments on plutonium, and their order, may be quite different, or they may vanish."]}, "run_times": {"this_property": ["HSE06 single point with band energies, 2 runs (24 atoms, 12 k-points, bands at 6 k-points, spin-polarised): 11 to 20 min each on 32 vCPUs (Intel Xeon).", "PBEsol+U single point, 2 runs (24 atoms, 6 k-points, spin-polarised): 33 to 51 s each on 4 vCPUs (Intel Xeon).", "PBEsol+U single point (24 atoms, 6 k-points, spin-polarised): 95 s on 16 vCPUs (Intel Xeon).", "PBEsol+U search for the lowest filling of the orbitals (24 atoms, 6 k-points, spin-polarised, light settings): 7.6 min on 4 vCPUs (Intel Xeon).", "HSE06 single point with band energies, with its SCF unconverged (24 atoms, 12 k-points, bands at 6 k-points, spin-polarised): 3.1 min on 32 vCPUs (Intel Xeon).", "r²SCAN+rVV10 single point with independent-particle optics, 2 runs (24 atoms, 90 k-points, spin-polarised): 2.4 min (1 k-point for the optics, 84 empty bands) and 63 min (158 empty bands, k·p interpolation between the k-points) on 16 vCPUs (Intel Xeon).", "Together these used 37 vCPU-hours."]}}